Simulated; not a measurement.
{"fragment": "CN", "formula": "CN", "face": "D0₂₃-ZrAl₃(110)", "about": "Part of a network of reactions for the thermal atomic layer deposition of ZrAl3 on itself. The slab was cut from the crystal at rev-vdW-DF2's lattice (a = 4.007, c = 17.296 Å), and is 8.6 Å thick, with its lowest 57% of atoms held and Al outermost. In rev-vdW-DF2 it had the lowest surface energy of 26 endings of 5 low-index faces that aren't polar, each in its smallest cell, at chemical potentials midway between those of the film's equilibria with its two neighbouring solids. In rev-vdW-DF2's tests of this slab with Cl, CO and an adatom, a finer k-mesh than the energies' moved an energy of adsorption by up to 0.03 eV (1.9%), a wider cell (where the site was the same) by 0.01 eV (0.7%), and more held layers by 0.05 eV (3.6%), where the percentages are of those energies' mean size. The film is taken to be this form of the crystal, though it may grow in another, or be amorphous.", "method": "Plane-wave PAW DFT. rev-vdW-DF2 made the structures and vibrations, from starts that learned potentials proposed, and r²SCAN+rVV10, optB88-vdW and RPBE are single points on those structures. optB88-vdW is close kin to rev-vdW-DF2, so their agreement shows little, and RPBE has no dispersion, so it binds large fragments too weakly. A star marks what is adsorbed. Each fragment is alone in its cell on a clean face, where a film that grows is crowded and rough. Energies are electronic, with no zero-point energy unless they say so. The slab is Al66Zr18, with its lowest 48 atoms held, in a cell of 1.47 nm² by 22.5 Å, with a dipole correction. Its k-mesh is 2×2 shifted for structures and 3×3 shifted for energies, which are extrapolated from a Gaussian smearing of 0.2 eV. Each energy had a search for lower electronic states. rev-vdW-DF2's also tested for a magnet, and the other methods have spin only where it found one. Free molecules and solids were relaxed in rev-vdW-DF2 too, in cells and meshes of their own, and each method has one cutoff for them and the slab. Atoms count as bonded within 1.22 times the sum of their covalent radii plus 0.1 Å, and hollows of different stacking aren't told apart. Wavenumbers are with the slab held still, so by the reduced mass the stretch of a bond to one of its atoms is too low, by up to about half where that atom is much the lighter.", "search": "The learned potential PET-MAD relaxed 40 starts, which were made by docking it at random sites. It then tried 16 changes to the lowest. Another learned potential relaxed 48 more starts. DFT relaxed 5 of the proposed structures.", "known_errors": ["Against 9 binding energies of H, O and small molecules on Ru, Rh and Ir, derived from measurements, the mean absolute error was 0.33 eV (29% of the mean size) in rev-vdW-DF2, 0.49 (43%) in r²SCAN+rVV10, 0.33 (29%) in optB88-vdW and 0.29 (25%) in RPBE. In rev-vdW-DF2, all of them were too strong. RPBE's error is mostly that of NH₃ and two alkanes, which it binds too weakly or not at all. In rev-vdW-DF2, 7 differences between them of over 0.2 eV (0.61 on average) were 25% off, and 100% had the right sign. So rev-vdW-DF2 missed our pass mark (0.2 eV and 25%, with differences under 50% off and 85% right in sign). Trends between faces are barely tested. No measured case had a halogen, a precursor or a large ligand, or was on Mo or a compound.", "A random 75 early fragments were searched again, about three times as hard and from another seed. In rev-vdW-DF2 that found a state over 0.1 eV lower (3% of a mean formation energy) in 6 of them, by at most 0.8 eV. The larger ones among them had had about 50 to 65 starts on PET-MAD, where later ones have 112."], "formation_energy_eV": {"reaction": "CH4(g) + NH3(g) → CN* + 3.5 H2(g)", "rev-vdW-DF2": 1.96, "r²SCAN+rVV10": 2.24, "optB88-vdW": 1.79, "RPBE": 2.33, "range": "0.54 eV, 26% of their mean size (0.45 eV without RPBE)", "signs": "agree"}, "in_rev-vdW-DF2": {"bonded": "C to 2 Al; N to 1 Al", "bonds_to_the_slab_Å": {"C1–Al(s)": [2.0, 2.39], "N2–Al(s)": [2.03]}, "own_bonds_Å": {"C1–N2": 1.19}, "bader_charge_e": -1.14, "bader_charges_e": {"C1": 0.32, "N2": -1.46}, "work_function_eV": {"clean": 4.21, "with_it": 4.39}, "largest_move_of_a_slab_atom_Å": 0.25, "poses_and_their_eV_above_it_on_the_structures_mesh": [["C to 2 Al; N to 1 Al", 0.0], ["C to 2 Al and 1 Zr; N to 2 Al and 1 Zr", 0.13], ["C to 2 Al and 1 Zr; N to 2 Al and 1 Zr", 0.15], ["C to 1 Al and 1 Zr; N to 1 Al and 1 Zr", 0.24], ["C to 2 Al; N to 1 Al", 0.42]], "structure_Å": "C1 0.00 0.00 1.55; N2 0.78 0.79 1.98; Al(s) -0.95 -0.96 0.07; Al(s) 1.34 1.36 0.11"}, "run_times": ["a search for a fragment's poses with the learned potential PET-MAD (86 atoms): 263 s on 16 vCPUs (Intel Xeon).", "relaxations with a learned potential, and not DFT (86 atoms): 7 s on one shared H100.", "rev-vdW-DF2 relaxation of a slab, 6 runs (84 to 86 atoms): 34 to 113 s each on 16 vCPUs (AMD EPYC, Intel Xeon).", "rev-vdW-DF2 single point on a slab, with a search for lower electronic states, 3 runs (84 to 86 atoms): 20 to 526 s each on 16 vCPUs (AMD EPYC, Intel Xeon).", "r²SCAN+rVV10 single point on a slab, with a search for lower electronic states, 2 runs (84 to 86 atoms): 74 to 90 s each on 16 vCPUs (AMD EPYC).", "optB88-vdW single point on a slab, with a search for lower electronic states, 2 runs (84 to 86 atoms): 67 to 95 s each on 16 vCPUs (Intel Xeon).", "RPBE single point on a slab, with a search for lower electronic states, 2 runs (84 to 86 atoms): 23 to 25 s each on 16 vCPUs (AMD EPYC).", "rev-vdW-DF2 force constants of an adsorbate by finite differences in the DFT code (86 atoms): 283 s on 16 vCPUs (AMD EPYC)."]}